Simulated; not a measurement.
{"title": "A matched pair for the selective deposition of HfO₂: HfCl₄, with SiMe₃(NMe₂) as the inhibitor, on Cu(110) and on SiO₂", "precursor": "HfCl₄ [hafnium tetrachloride]", "inhibitor": "SiMe₃(NMe₂) [(dimethylamino)trimethylsilane]", "co-reactant": "H₂O [water]", "series": ["Selective deposition: HfCl₄ [hafnium tetrachloride], after SiMe₃(NMe₂) [(dimethylamino)trimethylsilane], on two surfaces. The first is each member in turn, and the second is amorphous SiO₂ with 4.1 OH per nm²"], "method": "Plane-wave PAW DFT, on periodic slabs. Learned potentials quenched any glass and proposed the poses and paths, and r²SCAN+rVV10 refined the lowest, so it gives the structures, bond lengths and charges. The other functionals' energies are single points on those structures, with hybrids only where the slab has a gap. A lower pose or path may exist, and only a few sorts of first reaction were searched. On a layer those were up to three sorts at what is left of the surface, and one attack on the inhibitor.", "known_errors": "Such calculations failed our test of whether they predict a measured selectivity. A kinetic rule, which we fixed beforehand, turned their energies into a call of growth on one surface, on the other, or with no selectivity. It was right for 22 of 50 published cases (44%), where always saying “no selectivity” is right for 25. Of the 25 selective cases it got 6 and had 3 backwards, and it called 9 of the other 25 selective. Where all the functionals agreed it was right for 19 of 38. On 24 further cases it got 11, as does that same guess. This tests the slabs, the energies and that rule together, and says nothing of any one energy's accuracy. The simpler comparisons of rates that are given here weren't tested themselves, and neither they nor the methods' agreement should be read as a forecast of whether or where a film grows. Each surface is one small, ideal patch, which is taken to stay as it is. A rate is that of the most reactive site that was found, however scarce, so a face with few such sites can seem as reactive as one with many. Steps, grain boundaries, dirt, later reactions, the precursor's decomposition in the gas and the growth of nuclei are left out, so a ratio of first steps' rates isn't a film's selectivity. This method's transition states missed our check against measurements: r²SCAN+rVV10 put 18 of 19, mostly of small molecules on silicon and metals, lower against the gas than experiments do, and was off by 0.38 eV on average (76% of their mean size, or 3.7 decades in a rate at 250 °C), and rev-vdW-DF2 by 0.30 eV (59%). A second check judged r²SCAN+rVV10's mean errors by pass marks that we fixed beforehand. Its measurements are mostly of small molecules, and its desorptions mostly of weakly bound ones, near 200 K. The 55 free-energy barriers to desorption from metals were 22% off, mostly too high, which passes, but is no better than guessing one value for all (rev-vdW-DF2 was 30% off, mostly too low, and misses). Without Au and Ag r²SCAN+rVV10's error is 32%, which would miss. The 31 on bare oxides and graphite were 18% off, which passes (rev-vdW-DF2 was 29% off, and misses). The 20 prefactors of desorption were 1.5 decades off, mostly too high, which only just passes, but is no better than guessing one value for all. The 16 free-energy barriers to a first reaction on metals were 26% off, mostly too low, which misses (rev-vdW-DF2 was 26% off, mostly too low, and misses). The 14 free-energy barriers to a layer's decomposition on metals were 51% off, mostly too high, which misses, and is no better than guessing one value for all (rev-vdW-DF2 was 50% off, and misses). The worst was four times too high, in a perfect layer that left its fragments no free site, and 3 more layers gave no value. The 10 chances that a precursor reacts at a collision were 4.2 decades off, too high in 8, which misses, and is no better than guessing one value for all (rev-vdW-DF2 was 4.0 decades off, too high in 8, and misses). About half of those references are our estimates from the dose that saturates a face, whereas the calculation is for its best site. The 12 chances that H₂ or CH₄ reacts at a collision with a metal were 1.6 decades off, too high in 12, which passes (rev-vdW-DF2 was 1.0 decades off, too high in 10, and passes). The 43 full layers' densities were 27% off, which misses. On metals the outcome was right for 42 of 43 molecules that react on heating, and 18 of 27 that leave whole, which misses. Another 5 of its slowest cases hadn't ended. No rate was checked for a precursor of Mo, Ru or Hf, on a native oxide, or for any precursor on a layer. The SiO₂ slab isn't in its lowest form. The values here count from the slab as it was prepared, unless they say otherwise.", "definitions": "Energies are electronic ones, in eV, with no zero-point term. A binding energy, a top and a reaction energy count from the surface and the molecule apart, and are negative where they lie lower. A reaction's top is its highest saddle, or what stands in for one, and its products may lie higher still. Its barrier is that top above the whole molecule's bound state, as it's given. No barrier was searched between that state and the gas or a path's start, so the desorption barrier is taken as the binding's size. A reaction's values are those of the site where its path was followed, and its product may lie lower at another. A table of the fastest reaction's rates takes each method's own fastest at each temperature. But on a layer each reaction's way in from the gas was followed too, and gives the top where it's the harder step. A layer's loss counts from the intact layer, with any co-reactant apart. It's that of one of the better-held molecules, so a weaker one may go sooner, and the last ones later. A method that has no value for it is given r²SCAN+rVV10's in the fates. Those and the uptakes are a freshly dosed layer's, before any co-reactant. A star marks what is bound to the surface, and ·H a molecule or ligand that has taken up a hydrogen.", "rates": {"about": "Rates are by transition-state theory, from each named method's energies on r²SCAN+rVV10's structures, with a value for each temperature. The spread is the range of the methods' logarithms. rev-vdW-DF2 and optB88-vdW are close kin, so their agreement shows little. Gases are ideal, with their translation, rigid rotation, symmetry number and spin. Calculated vibrations are r²SCAN+rVV10's harmonic ones, of the whole molecule and of the surface's light atoms that it engages. A small imaginary one counts as real, and any under 50 cm⁻¹ is raised to that. Vibrations from the clean face are r²SCAN+rVV10's harmonic ones for the same sort of state without the inhibitor, so they leave out any entropy that crowding takes. Estimated vibrations come from a rule of ours, which turns a gas's rigid motions into soft vibrations and is fitted to calculated ones, so their prefactors are only typical ones. On 919 calculated states, most of them outside that fit, it misses the free energy's thermal part by 12% on average (about 13-fold in a rate at 280 °C), and by far more with bulky ligands, so it's shifted to match a like calculated state where there is one. Every site is taken to cover 0.2 nm², to match the calculated one, to ignore its neighbours and to trap each molecule that strikes it while it's empty. Desorption follows from that by detailed balance. “At once” marks a constant over kT/h, about 10¹³ s⁻¹, where this theory fails and no spread is given. A reaction's rate is how fast an unreacted site is converted for good, if that were its only reaction. A product can fall back until its by-product leaves, or until a further step uses it up, which is assumed to take a second. Only the time that a site spends unreacted is counted, so a rate can exceed that step's. A layer's group that leaves as a molecule counts as lost only once it's in the gas. An H atom that splits off an arriving molecule on a metal is assumed not to return. The rate includes the wait for a molecule, so it can't exceed the collisions, and methods that all reach that limit may still differ on the barrier. Tunnelling, other conformers and a weakly bound molecule's free gliding are left out, so the spread isn't the whole error. These are single steps on an ideal face, and not rates of growth.", "celsius": [150, 250, 350], "pressures_Pa": {"inhibitor": 100, "co-reactant": 100}}, "surfaces": {"Cu(110)": {"is": "bare Cu(110)", "work_function_eV": {"r²SCAN+rVV10": 4.54}}, "SiO₂": {"is": "amorphous SiO₂ with 4.1 OH per nm²", "note": "This is one patch of 1.5 nm² of one glass, whose sites differ from each other and from other patches'. It has strained small rings, and hollows about 5 Å deep.", "slab's_band_edges_from_the_vacuum_eV": {"r²SCAN+rVV10": {"highest_filled": -8.15, "lowest_empty": -1.93}, "HSE06-D3(BJ)": {"highest_filled": -9.09, "lowest_empty": -1.75}}}}, "precursor_on_the_clean_surfaces": {"Cu(110)": {"cell": "1.08 nm², 72 atoms before the gas, 4×4 k-points and 510 eV", "whole_molecule": {"held_by": "5 bonds between its Hf and the face's Cu and 4 bonds between its Cl and the face's Cu", "shortest_distances_Å": {"its Hf to the face's Cu": 2.73, "its Cl to the face's Cu": 2.32}, "its_most_stretched_bond": "Hf–Cl, by 7%", "bader_charge_of_the_bound_molecule_e": -0.41, "binding_energy_eV": {"r²SCAN+rVV10": -2.57, "rev-vdW-DF2": -1.79, "optB88-vdW": -1.75, "spread": "0.82 eV (32%)"}, "vibrations": "calculated", "desorption": {"log10_prefactor_per_second_at_250_C": 17.4, "log10_rate_constant_per_second": {"r²SCAN+rVV10": [-12.0, -6.3, -2.5], "rev-vdW-DF2": [-2.6, 1.2, 3.8], "optB88-vdW": [-2.2, 1.6, 4.1], "spread": [9.8, 6.6]}}}, "fastest_reaction_by_r²SCAN+rVV10_at_250_C": {"equation": "HfCl₄ → HfCl₃* + Cl*", "doubts": ["Some of these results are doubtful; see the notes after them."], "sort": "scission of its Hf–Cl bond", "lengths_at_its_top_Å": {"Hf–Cl, parting": 4.14}, "bader_charge_of_the_gas's_atoms_at_its_end_e": -0.31, "reaction_energy_eV": {"r²SCAN+rVV10": -2.03, "rev-vdW-DF2": -1.36, "optB88-vdW": -1.36, "spread": "0.67 eV (33%)"}, "vibrations": "calculated", "log10_prefactor_per_second_at_250_C": 13.2, "notes_on_the_results": {"doubts": ["By r²SCAN+rVV10 at 250 °C its product mostly falls back, so its rate rests on the assumed further step, and would be higher if that is quicker, as when its parts move apart on the metal or one of them desorbs.", "Its saddle is very loose, or another motion's.", "Its reaction energy is that of a lower form of the product, to which no way was calculated."]}}}, "SiO₂": {"cell": "1.45 nm², 101 atoms before the gas, 1×1 k-points and 540 eV", "whole_molecule": {"held_by": "2 bonds between its Hf and the face's O and 2 hydrogen bonds between its Cl and the face's H", "shortest_distances_Å": {"its Hf to the face's O": 2.32, "its Cl to the face's H": 2.36}, "its_most_stretched_bond": "Hf–Cl, by 6%", "bader_charge_of_the_bound_molecule_e": -0.04, "binding_energy_eV": {"r²SCAN+rVV10": -1.32, "rev-vdW-DF2": -1.03, "optB88-vdW": -1.28, "HSE06-D3(BJ)": -1.36, "ωB97M-V": -1.44, "spread": "0.41 eV (31%)"}, "vibrations": "calculated", "desorption": {"log10_prefactor_per_second_at_250_C": 17.4, "log10_rate_constant_per_second": {"r²SCAN+rVV10": [3.0, 5.7, 7.6], "rev-vdW-DF2": [6.4, 8.5, 9.9], "optB88-vdW": [3.5, 6.2, 8.0], "HSE06-D3(BJ)": [2.5, 5.4, 7.3], "ωB97M-V": [1.6, 4.6, 6.7], "spread": [4.8, 3.9, 3.2]}}}, "fastest_reaction_by_r²SCAN+rVV10_at_250_C": {"equation": "O–H* + HfCl₄ → O–HfCl₃* + HCl", "sort": "exchange of its Cl with the face's O–H", "lengths_at_its_top_Å": {"O–H, parting": 1.39, "H–Cl, forming": 1.43, "Hf–O, forming": 2.1}, "reaction_energy_with_the_by_product_in_the_gas_eV": {"r²SCAN+rVV10": -0.56, "rev-vdW-DF2": -0.43, "optB88-vdW": -0.59, "HSE06-D3(BJ)": -0.66, "ωB97M-V": -0.67, "spread": "0.24 eV (43%)"}, "desorption_barrier_of_the_by_product_eV": {"r²SCAN+rVV10": 0.5, "rev-vdW-DF2": 0.4, "optB88-vdW": 0.49, "HSE06-D3(BJ)": 0.43, "ωB97M-V": 0.49, "spread": "0.10 eV (20%)"}, "vibrations": "calculated", "log10_prefactor_per_second_at_250_C": 12.5}}}, "inhibitor_on_the_clean_surfaces": {"Cu(110)": {"cell": "1.08 nm², 72 atoms before the gas, 4×4 k-points and 510 eV", "whole_molecule": {"held_by": "1 bond between its N and the face's Cu", "shortest_distances_Å": {"its N to the face's Cu": 2.16}, "its_most_stretched_bond": "Si–N, by 4%", "bader_charge_of_the_bound_molecule_e": 0.0, "binding_energy_eV": {"r²SCAN+rVV10": -1.29, "rev-vdW-DF2": -0.92, "optB88-vdW": -1.04, "spread": "0.37 eV (29%)"}, "vibrations": "calculated", "desorption": {"log10_prefactor_per_second_at_250_C": 18.1, "log10_rate_constant_per_second": {"r²SCAN+rVV10": [3.5, 6.3, 8.1], "rev-vdW-DF2": [9.9, 11.2], "optB88-vdW": [6.5, 8.8, 10.2]}}}, "fastest_reaction_by_r²SCAN+rVV10_at_250_C": {"equation": "SiMe₃(NMe₂) → C₅H₁₄NSi* + H*, by C–H scission", "doubts": ["Some of these results are doubtful; see the notes after them."], "sort": "scission of one of its C–H bonds", "lengths_at_its_top_Å": {"C–H, parting": 1.67}, "bader_charge_of_the_gas's_atoms_at_its_end_e": -0.67, "reaction_energy_eV": {"r²SCAN+rVV10": -1.37, "rev-vdW-DF2": -0.79, "optB88-vdW": -0.83, "spread": "0.58 eV (42%)"}, "vibrations": "calculated", "log10_prefactor_per_second_at_250_C": 12.0, "notes_on_the_results": {"doubts": ["By r²SCAN+rVV10 at 250 °C its H could return within a second, so its rate holds only if that H is carried off.", "Its reaction energy is that of a lower form of the product, to which no way was calculated."]}}, "other_reactions": [{"equation": "SiMe₃(NMe₂) → SiMe₃* + NMe₂*", "doubts": ["Some of these results are doubtful; see the notes after them."], "r²SCAN+rVV10": {"reaction_energy_eV": -1.12}, "notes_on_the_results": {"doubts": ["At 250 °C its product mostly falls back.", "Another proposed path, which might be lower, came to nothing in DFT."]}}]}, "SiO₂": {"cell": "1.45 nm², 101 atoms before the gas, 1×1 k-points and 540 eV", "whole_molecule": {"held_by": "1 hydrogen bond between its N and the face's H", "shortest_distances_Å": {"its N to the face's H": 1.61}, "its_most_stretched_bond": "Si–N, by 3%", "bader_charge_of_the_bound_molecule_e": 0.12, "binding_energy_eV": {"r²SCAN+rVV10": -1.08, "rev-vdW-DF2": -1.06, "optB88-vdW": -1.3, "HSE06-D3(BJ)": -1.18, "ωB97M-V": -1.06, "spread": "0.24 eV (22%)"}, "vibrations": "calculated", "desorption": {"log10_prefactor_per_second_at_250_C": 18.4, "log10_rate_constant_per_second": {"r²SCAN+rVV10": [6.5, 8.8, 10.3], "rev-vdW-DF2": [9.0, 10.5], "optB88-vdW": [4.0, 6.7, 8.6], "HSE06-D3(BJ)": [5.4, 9.6], "ωB97M-V": [6.9, 9.1, 10.6]}}}, "fastest_reaction_by_r²SCAN+rVV10_at_250_C": {"equation": "O–H* + SiMe₃(NMe₂) → O–SiMe₃* + HNMe₂", "doubts": ["Some of these results are doubtful; see the notes after them."], "sort": "exchange of its NMe₂ with the face's O–H", "lengths_at_its_top_Å": {"O–H, parting": 2.16, "H–N, forming": 1.02, "Si–O, forming": 1.93}, "reaction_energy_with_the_by_product_in_the_gas_eV": {"r²SCAN+rVV10": -0.99, "rev-vdW-DF2": -0.92, "optB88-vdW": -1.02, "HSE06-D3(BJ)": -1.01, "ωB97M-V": -1.0, "spread": "0.10 eV (10%)"}, "desorption_barrier_of_the_by_product_eV": {"r²SCAN+rVV10": 0.51, "rev-vdW-DF2": 0.47, "optB88-vdW": 0.66, "HSE06-D3(BJ)": 0.54, "ωB97M-V": 0.54, "spread": "0.19 eV (37%)"}, "vibrations": "calculated", "log10_prefactor_per_second_at_250_C": 12.1, "notes_on_the_results": {"doubts": ["An approximate top stands in for its transition state, so its rate is rough.", "Its top is a saddle that a separate search of ours found, and wasn't converged again here."]}}}}, "inhibitor_layers": {"Cu(110)": {"form": "a layer of SiC₅H₁₄N from SiMe₃(NMe₂), held by C–Cu and N–Cu bonds (SiMe₃(NMe₂) → SiC₅H₁₄N* + ½ H₂)", "molecules_in_the_cell": 2, "molecules_per_nm2": 1.9, "height_Å": 5.2, "bonds_to_the_face": {"C–Cu": {"for_each_molecule": 1.5, "mean_Å": 2.09}, "N–Cu": {"for_each_molecule": 1.0, "mean_Å": 2.1}}, "share_of_the_face_hidden_from_above": 0.78, "widest_opening_from_above_Å": 2.9, "widest_opening_with_one_missing_Å": 6.5, "energy_of_adding_the_first_eV": {"r²SCAN+rVV10": -1.01, "rev-vdW-DF2": -0.56, "optB88-vdW": -0.63, "spread": "0.45 eV (45%)"}, "loss_by_heat": {"equation": "C₅H₁₄NSi* → CH₂* + C₄H₁₂NSi*", "doubts": ["Only the scission of one of each molecule's Si–C bonds was searched. Its other bonds may part far sooner.", "Some of these results are doubtful; see the notes after them."], "reaction_energy_eV": {"r²SCAN+rVV10": 1.19, "rev-vdW-DF2": 1.17}, "vibrations": "calculated and estimated", "log10_rate_of_crossing_its_top_per_molecule_per_second": {"r²SCAN+rVV10": [-2.9, 0.2, 2.4], "rev-vdW-DF2": [-2.3, 0.7, 2.8], "optB88-vdW": [-3.0, 0.2, 2.3], "spread": [0.7, 0.5, 0.5]}, "notes_on_the_results": {"doubts": ["By r²SCAN+rVV10 at 250 °C its product mostly falls back, so its rate of crossing is an upper limit on its decomposing by this path.", "Its saddle is very loose, or another motion's.", "In C₅H₁₄NSi* → CH₂* + C₄H₁₂NSi* nothing was followed to the gas. Its products lie where the path ended, which may be far above their lowest places. So the molecule may decompose nearly as fast as it crosses that top."]}}}, "SiO₂": {"form": "a layer of SiC₃H₉ from SiMe₃(NMe₂), held by Si–O bonds, in place of some of the face's H (SiMe₃(NMe₂) + H* → SiC₃H₉* + C₂H₇N)", "molecules_in_the_cell": 4, "molecules_per_nm2": 2.8, "height_Å": 3.1, "bonds_to_the_face": {"Si–O": {"for_each_molecule": 1.0, "mean_Å": 1.67}}, "share_of_the_face_hidden_from_above": 0.79, "widest_opening_from_above_Å": 3.2, "widest_opening_with_one_missing_Å": 5.1, "face's_protons_left_in_the_cell": {"O–H": 2}, "energy_of_adding_the_first_eV": {"r²SCAN+rVV10": -1.06, "rev-vdW-DF2": -0.97, "optB88-vdW": -1.11, "HSE06-D3(BJ)": -1.12, "ωB97M-V": -1.06, "spread": "0.15 eV (14%)"}, "loss_by_heat": {"equation": "C₃H₉OSi* + H* → C₃H₁₀OSi", "doubts": ["Some of these results are doubtful; see the notes after them."], "reaction_energy_with_the_by_product_in_the_gas_eV": {"r²SCAN+rVV10": 2.16, "rev-vdW-DF2": 1.95, "optB88-vdW": 2.21, "HSE06-D3(BJ)": 2.31, "ωB97M-V": 2.17, "spread": "0.36 eV (17%)"}, "vibrations": "calculated and estimated", "log10_rate_per_molecule_per_second": {"r²SCAN+rVV10": [-5.6, -1.4, 1.1], "rev-vdW-DF2": [-3.7, -0.4, 1.9], "optB88-vdW": [-6.0, -1.5, 1.2], "HSE06-D3(BJ)": [-7.2, -2.5, 0.2], "ωB97M-V": [-5.7, -1.7, 0.8], "spread": [3.5, 2.1, 1.7]}, "notes_on_the_results": {"doubts": ["Its top has no imaginary vibration among the atoms that were moved, so it's very flat, or needs more of the face to move.", "A path with a saddle 0.28 eV lower was passed over, for its poorer product or its other stages.", "The step C₃H₉OSi* + H* → C₃H₁₀OSi uses up a cell's 2 remaining acidic H, so by itself it can take at most 2 of its 4 molecules, and only thins the layer.", "The layer is crowded, in that its weakest molecule gains 0.4 eV less than a lone one in r²SCAN+rVV10. Any one molecule's loss can relieve that, so a fast loss may only thin the layer."]}}, "loss_by_H₂O": {"equation": "C₃H₉Si* + H₂O → C₃H₁₀OSi + H*", "doubts": ["Some of these results are doubtful; see the notes after them."], "reaction_energy_with_the_by_product_in_the_gas_eV": {"rev-vdW-DF2": 0.29, "optB88-vdW": 0.51, "HSE06-D3(BJ)": 0.46, "ωB97M-V": 0.45}, "vibrations": "calculated", "log10_rate_per_molecule_per_second": {"rev-vdW-DF2": [-12.5, -9.8], "HSE06-D3(BJ)": [-14.0, -11.0, -9.0], "ωB97M-V": [-13.4, -10.5, -8.6]}, "notes_on_the_results": {"doubts": ["The layer is crowded, in that its weakest molecule gains 0.4 eV less than a lone one in r²SCAN+rVV10. Any one molecule's loss can relieve that, so a fast loss may only thin the layer."]}}}}, "precursor_on_a_full_layer": {"Cu(110)": {"note": "These take the layer as given, though r²SCAN+rVV10 doesn't show it to stay at 250 or 350 °C.", "cell": "1.08 nm², with 114 atoms in the slab and its layer, 2×2 k-points and a cutoff of 510 eV", "whole_molecule": {"held_by": "bonding of its Hf to an inhibitor's C and bonding of its Cl to the face's Cu", "shortest_distances_Å": {"its Cl to the face's Cu": 2.28, "its Hf to an inhibitor's C": 2.26}, "height_of_its_Hf_above_the_undisturbed_layer's_highest_heavy_atom_Å": -0.4, "bader_charge_of_the_bound_molecule_e": -0.22, "binding_energy_eV": {"r²SCAN+rVV10": -1.19, "rev-vdW-DF2": -0.78, "optB88-vdW": -0.98, "spread": "0.41 eV (34%)"}, "vibrations": "estimated", "desorption": {"log10_prefactor_per_second_at_250_C": 17.3, "log10_rate_constant_per_second": {"r²SCAN+rVV10": [3.9, 6.4, 8.2], "rev-vdW-DF2": [8.8, 10.4, 11.5], "optB88-vdW": [6.3, 8.4, 9.8], "spread": [4.9, 4.0, 3.3]}}}}, "SiO₂": {"note": "These take the layer as given, though r²SCAN+rVV10 doesn't show it to stay at 350 °C.", "cell": "1.45 nm², with 149 atoms in the slab and its layer, 1×1 k-points and a cutoff of 540 eV", "whole_molecule": {"held_by": "no bond or hydrogen bond, going by distances", "shortest_distances_Å": {"its Hf to an inhibitor's C": 2.93}, "height_of_its_Hf_above_the_undisturbed_layer's_highest_heavy_atom_Å": 0.3, "bader_charge_of_the_bound_molecule_e": -0.02, "binding_energy_eV": {"r²SCAN+rVV10": -0.53, "rev-vdW-DF2": -0.39, "optB88-vdW": -0.66, "HSE06-D3(BJ)": -0.67, "ωB97M-V": -0.62, "spread": "0.28 eV (53%)"}, "vibrations": "estimated", "desorption": {"log10_prefactor_per_second_at_250_C": 16.5, "log10_rate_constant_per_second": {"r²SCAN+rVV10": [11.5, 12.5, 13.1], "rev-vdW-DF2": ["at once", "at once", "at once"], "optB88-vdW": [11.3, 12.1], "HSE06-D3(BJ)": [9.8, 11.1, 12.0], "ωB97M-V": [10.4, 11.6, 12.4]}}}, "fastest_reaction_by_r²SCAN+rVV10_at_250_C": {"equation": "O–H* + HfCl₄ → O–HfCl₃* + HCl", "doubts": ["Some of these results are doubtful; see the notes after them."], "sort": "exchange of its Cl with the face's O–H", "lengths_at_its_top_Å": {"O–H, parting": 1.55, "H–Cl, forming": 1.36, "Hf–O, forming": 2.05}, "vibrations": "calculated and from the clean face and estimated", "log10_prefactor_per_second_at_250_C": 11.6, "notes_on_the_results": {"doubts": ["Its product is a lower form that another search met, perhaps at another place, and no path to that form was searched."]}}, "other_reactions": [{"equation": "O–[C₃H₉Si]* + HfCl₄ → O–HfCl₃* + [C₃H₉Si]Cl, where the inhibitor's group is in square brackets", "doubts": ["Some of these results are doubtful; see the notes after them."], "notes_on_the_results": {"doubts": ["Its saddle wasn't followed down to the reactants and the products.", "Its product is a lower form that another search met, perhaps at another place, and no path to that form was searched."]}}]}}, "precursor_on_a_layer_with_one_molecule_missing": {"Cu(110)": {"note": "These take the layer as given, though r²SCAN+rVV10 doesn't show it to stay at 250 or 350 °C.", "cell": "1.08 nm², with 93 atoms in the slab and its layer, 2×2 k-points and a cutoff of 510 eV", "doubts": ["Some of these results are doubtful; see the notes after them."], "whole_molecule": {"held_by": "bonding of its Hf to the face's Cu and bonding of its Cl to the face's Cu", "shortest_distances_Å": {"its Hf to the face's Cu": 2.71}, "height_of_its_Hf_above_the_undisturbed_layer's_highest_heavy_atom_Å": -2.9, "bader_charge_of_the_bound_molecule_e": -0.52, "binding_energy_eV": {"r²SCAN+rVV10": -2.66, "rev-vdW-DF2": -1.84, "optB88-vdW": -1.85, "spread": "0.82 eV (31%)"}, "vibrations": "estimated", "desorption": {"log10_prefactor_per_second_at_250_C": 17.3, "log10_rate_constant_per_second": {"r²SCAN+rVV10": [-13.6, -7.7, -3.7], "rev-vdW-DF2": [-3.9, 0.1, 2.9], "optB88-vdW": [-4.0, 0.1, 2.9], "spread": [9.7, 7.8, 6.6]}}}, "reactions": "No further reaction was searched, since in the learned potential the precursor reacts freely with the face itself. The products of scission of its Hf–Cl bond didn't keep their bonds as DFT relaxed them.", "notes_on_the_results": {"doubts": ["The search moved inhibitors by up to 2.3 Å across the face, and the energies include that. No barrier to those moves was calculated, so the layer may block more than this shows."]}}, "SiO₂": {"note": "These take the layer as given, though r²SCAN+rVV10 doesn't show it to stay at 350 °C.", "cell": "1.45 nm², with 137 atoms in the slab and its layer, 1×1 k-points and a cutoff of 540 eV", "whole_molecule": {"held_by": "bonding of its Hf to the face's O", "shortest_distances_Å": {"its Hf to the face's O": 2.35}, "height_of_its_Hf_above_the_undisturbed_layer's_highest_heavy_atom_Å": -0.4, "bader_charge_of_the_bound_molecule_e": -0.06, "binding_energy_eV": {"r²SCAN+rVV10": -0.91, "rev-vdW-DF2": -0.67, "optB88-vdW": -0.95, "HSE06-D3(BJ)": -0.96, "ωB97M-V": -1.04, "spread": "0.37 eV (41%)"}, "vibrations": "estimated", "desorption": {"log10_prefactor_per_second_at_250_C": 17.4, "log10_rate_constant_per_second": {"r²SCAN+rVV10": [6.4, 8.5, 9.9], "rev-vdW-DF2": [9.2, 10.8, 11.9], "optB88-vdW": [5.9, 8.1, 9.6], "HSE06-D3(BJ)": [5.8, 8.0], "ωB97M-V": [4.8, 7.2, 8.8]}}}, "fastest_reaction_by_r²SCAN+rVV10_at_250_C": {"equation": "O–H* + HfCl₄ → O–HfCl₃* + HCl", "sort": "exchange of its Cl with the face's O–H", "lengths_at_its_top_Å": {"O–H, parting": 1.37, "H–Cl, forming": 1.45, "Hf–O, forming": 2.12}, "desorption_barrier_of_the_by_product_eV": {"r²SCAN+rVV10": 0.49, "rev-vdW-DF2": 0.39, "optB88-vdW": 0.46, "HSE06-D3(BJ)": 0.42, "ωB97M-V": 0.45, "spread": "0.10 eV (20%)"}, "vibrations": "calculated and from the clean face and estimated", "log10_prefactor_per_second_at_250_C": 13.1}, "other_reactions": [{"equation": "O–[C₃H₉Si]* + HfCl₄ → O–HfCl₃* + [C₃H₉Si]Cl, where the inhibitor's group is in square brackets"}]}}, "comparison": {"about": "These are calculated steps on ideal slabs, and no forecast of whether or where a film grows, even where the methods agree. A rule that we built on such steps called 22 of 50 published cases of selective deposition rightly (44%), where always saying “no selectivity” gets 25. What follows comes from the same states as the rates above. The precursor's uptake is how often an empty site gains it for at least a second. Where the bound molecule stays that long, every collision is assumed to count, less any that a calculated saddle before that state turns back. Otherwise it's the collisions times the chance of its likeliest reaction that leaves its central atom there. It has a range where a product can fall back or carry that atom off, or where the whole molecule, if it ignored its neighbours, would fill most sites but leaves within a second, as the further step that uses that state up takes a second or no time. Where r²SCAN+rVV10 has a by-product leave within that second, its calculated exit is the further step, and gives no range. By our own criterion the inhibitor stays where a lone molecule takes the layer's form within 100 s at 100 Pa, and then can't return to the gas within a second. A form that loses an H to a metal, or an acidic one to a bare metallic nitride's N or a metal's adsorbed O (whose hop to the metal is assumed), stays instead unless it's over 0.2 eV uphill in free energy, with that H adsorbed or gone as H₂ at 0.1 Pa, and always where we lack the H's energy. The layer is then taken to be complete, unless heat removes one of its molecules, or takes one over the top of a scission on a metal (other than a β hydrogen's), within a second, which may only thin it, and the precursor then has no rate. Nor has it where a form that wouldn't last crosses such a top, or loses one of two fragments other than H, sooner than it returns to the gas. Otherwise, where no form stays the surface is taken to be clean, though a few molecules may still break there, and where only another form does, whose layer wasn't calculated, the precursor has no rate. A layer is full by our own cut-off on what a further molecule gains, and a missing molecule's site is as it was before the inhibitor came. Further bonds, cross-links and reactions of a molecule's leftover ligands are left out, and only a few sorts of loss were searched. A form that has given off a by-product is assumed not to return, though on a hydroxylated oxide it might, by taking a neighbouring OH's proton.", "the_inhibitor's_fate": {"Cu(110)": {"note": "These leave out a possible way of decomposing, which wasn't searched.", "r²SCAN+rVV10": ["stays", "may decompose", "thins or decomposes"], "rev-vdW-DF2": ["stays", "may decompose", "doesn't stay"], "optB88-vdW": ["stays", "may decompose", "thins or decomposes"]}, "SiO₂": {"r²SCAN+rVV10": ["stays", "stays", "is thinned by heat"], "rev-vdW-DF2": ["stays", "stays", "is thinned by heat"], "optB88-vdW": ["stays", "stays", "is thinned by heat"], "HSE06-D3(BJ)": ["stays", "stays", "is thinned by heat"], "ωB97M-V": ["stays", "stays", "is thinned by heat"]}}, "log10_of_the_precursor's_uptake_on_Cu(110)_over_that_on_SiO₂": {"without the inhibitor": {"r²SCAN+rVV10": [0.0, 0.0, 0.0], "rev-vdW-DF2": [0.1, "-3.7 to 0.4", "-5.0 to 1.0"], "optB88-vdW": [0.0, "-4.2 to 0.0", "-6.0 to 0.1"], "spread": [0.1, 4.2, 6.0]}}, "at_250_C": {"the inhibitor": "By r²SCAN+rVV10, on Cu(110) the inhibitor may decompose, and on SiO₂ it stays. On Cu(110) the layer's form lasts only if the H that it loses is carried off. On Cu(110) heat breaks up a better-held molecule of the layer in very roughly 10^0 s (C₅H₁₄NSi* → CH₂* + C₄H₁₂NSi*, +1.2 eV), though its fragments lie so high, where its path ended, that they would nearly always rejoin. What that leaves can differ from the calculated gap. On SiO₂ the inhibitor's own barrier is rough, as its top is no saddle. On SiO₂ heat removes a better-held molecule of the layer in very roughly 10^1 s (C₃H₉OSi* + H* → C₃H₁₀OSi, +2.2 eV), but that uses up the acidic H, and so only thins it. What that leaves can differ from the calculated gap. On SiO₂ one more molecule would still lower the free energy, by about 0.5 eV. On SiO₂ our full layer is denser than most measured trimethylsilyl layers on silica, so a real one may block far less.", "without the inhibitor": "By r²SCAN+rVV10, on Cu(110) the precursor binds by 2.6 eV and stays, and is assumed to be taken up at every collision, which is an upper limit, as any barrier on its way in is left out. On SiO₂ the precursor is taken up by reacting (O–H* + HfCl₄ → O–HfCl₃* + HCl), at about 10^4 s⁻¹. Its calculated uptake is within tenfold on the two by r²SCAN+rVV10, but left undecided between the two by rev-vdW-DF2 and optB88-vdW. It's over 1 s⁻¹ on both by r²SCAN+rVV10."}}, "run_times": {"about": "Measured hours of all the calculations that this pair draws on, most of which other records share. A card is a GPU.", "programs": ["dft", "dft", "PET-MAD-S 1.6.0", "simple-dftd3 1.7"], "r²SCAN+rVV10": {"core_hours": 1086.57}, "rev-vdW-DF2": {"core_hours": 140.39}, "optB88-vdW": {"core_hours": 128.94}, "HSE06-D3(BJ)": {"core_hours": 7.78, "card_hours": 0.2}, "ωB97M-V": {"core_hours": 23.59, "card_hours": 0.39}, "searches, and other runs": {"core_hours": 394.93, "card_hours": 0.2}}}